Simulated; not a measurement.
{"material": "amorphous Al₅₀Bi₅₀ oxide", "nominal_atomic_percent": {"Al": 20.0, "Bi": 20.0, "O": 60.0}, "how_its_cells_were_made": "The learned potential PET-MAD-S 1.6 cooled 6 melts of about 100 atoms (starting temperature 3700 to 3900 K) at 81 to 85 K/ps, with its pressure corrected to DFT's, to 45% of their starting temperature, and then to 300 K in a few ps. VASP, in r²SCAN+rVV10 without spin, then relaxed each glass's atoms and volume at 0 K. Springs kept the hot anions from pairing. So fast a quench leaves more disorder than a real glass has, and the composition may really crystallise or unmix.", "cells": 6, "density": {"method": "The volume that VASP's r²SCAN+rVV10 gave after the learned potential's quench.", "known_error": "It was 4% from the measured density (root mean square) in 45 oxide glasses and dense films.", "g_per_cm3": 6.36}, "thermal_conductivity": {"method": "Calculated by the harmonic theory of Allen and Feldman, in r²SCAN+rVV10 without spin, by our plane-wave PAW DFT code. That relaxed each cell's atoms again at its volume, to 0.003 eV/Å, and found its force constants by perturbation theory, at 500 eV and Γ. They were interpolated to 4×4×4 wavevectors, with the long-ranged forces of the Born charges. A mode's diffusivity sums its couplings to the others by the heat flux, and we gave that sum's delta function a Gaussian's standard deviation of 1.1 to 1.2 meV, which is four spacings of the lower half of the modes. The modes have Bose–Einstein statistics, and the structure is frozen at every temperature. Anharmonicity, the long free paths of sound waves, any electrons' heat and a film's interfaces are left out.", "known_error": "It usually reads low, and it failed its check on films. For about 55 bulk oxide glasses at room temperature, it gave a median 0.8 of the measured value, and 0.65 to 1.1 for eight in ten. About a quarter of those were measured as diffusivities, which we multiplied by our own heat capacities. For 19 oxide and nitride films the median was 0.8 too, but that range was 0.5 to 1.6, and it predicted the changes between one laboratory's films no better than assuming none. In–Zn and In–Ga–Zn oxides read 0.45 to 0.75, and no oxide of Hf or Zr could be checked. Other temperatures are nearly unchecked, and the cold values can be much lower still, as Si₃N₄'s was at 100 K.", "numerical_tests": "In tests on three to fourteen oxide cells each, other k-points, a higher cutoff or HSE06 moved the value at 300 K by under 2%. Twice the atoms moved Al₂O₃'s by 2%, and SiO₂'s by −1 ± 8%. VASP's force constants, with our own sum, agreed within 3% in two cells.", "at_300_k_w_per_m_k": 0.593, "its_standard_error_over_the_cells": 0.02, "by_cell_at_300_k_w_per_m_k": {"1": 0.695, "2": 0.59, "3": 0.607, "4": 0.543, "5": 0.583, "6": 0.541}, "thermal_diffusivity_at_300_k_mm2_per_s": 0.285, "by_temperature_w_per_m_k": {"100 K": 0.285, "150 K": 0.4, "200 K": 0.486, "250 K": 0.549, "300 K": 0.593, "400 K": 0.649, "500 K": 0.68, "600 K": 0.699}}, "minimum_thermal_conductivity": {"method": "Cahill and Pohl's formula, for comparison, with the speeds of sound from Voigt's averages of VASP's r²SCAN+rVV10 elastic constants. For those a learned potential proposed how the ions follow a strain.", "known_error": "For about 75 oxides and nitrides, the value at 300 K was a median 1.0 times the measured one, and 0.7 to 1.6 for eight in ten. Such cells' Young's moduli average about a fifth under the measured ones, so the speeds are probably a tenth low.", "longitudinal_and_transverse_speeds_km_per_s": [3.73, 2.08], "at_300_k_w_per_m_k": 0.69, "at_high_temperature_w_per_m_k": 0.73}, "thermodynamics": {"method": "Our harmonic sums over the same r²SCAN+rVV10 modes of our DFT code, at constant volume.", "known_error": "They weren't checked against measurements. They leave out anharmonicity, expansion, the glass transition and the configurational entropy.", "heat_capacity_j_per_g_k": {"100 K": 0.148, "150 K": 0.21, "200 K": 0.259, "250 K": 0.298, "300 K": 0.327, "400 K": 0.365, "500 K": 0.388, "600 K": 0.402}, "vibrational_entropy_at_300_k_j_per_k_and_mole_of_atoms": 21.6, "zero_point_energy_mev_per_atom": 69.6}, "vibrations": {"method": "Our sums over the same harmonic r²SCAN+rVV10 modes and Allen–Feldman diffusivities of our DFT code, with the cells pooled. A participation ratio is 1 where all atoms share a mode's energy equally.", "known_error": "They weren't checked against measurements. In four cells of various glasses, VASP's wavenumbers agreed within about 5 cm⁻¹ (root mean square). So small a cell describes the lowest band poorly, and overstates a localised mode's participation ratio.", "columns": ["per cent of the modes", "their mean diffusivity in mm²/s", "per cent of the conductivity at 300 K", "their mean participation ratio at Γ", "per cent of the infrared intensity at Γ, by the Born charges of every cell"], "by_wavenumber_per_cm": {"0 to 50": [4.3, 0.444, 8.9, 0.16, 0.4], "50 to 100": [10.9, 0.274, 13.9, 0.18, 1.4], "100 to 150": [8.4, 0.234, 8.9, 0.27, 4.0], "150 to 200": [7.3, 0.3, 9.7, 0.38, 4.5], "200 to 250": [7.2, 0.326, 10.1, 0.38, 5.1], "250 to 300": [6.8, 0.328, 9.1, 0.4, 4.9], "300 to 350": [6.5, 0.329, 8.3, 0.38, 6.1], "350 to 400": [6.6, 0.313, 7.5, 0.38, 6.7], "400 to 450": [6.3, 0.29, 6.2, 0.33, 7.8], "450 to 500": [5.6, 0.29, 5.1, 0.31, 8.2], "500 to 550": [4.8, 0.253, 3.5, 0.27, 5.8], "550 to 600": [3.9, 0.223, 2.3, 0.24, 7.3], "600 to 650": [3.9, 0.207, 1.9, 0.22, 6.8], "650 to 700": [4.0, 0.182, 1.5, 0.21, 6.7], "700 to 750": [3.8, 0.159, 1.1, 0.15, 7.3], "750 to 800": [4.0, 0.147, 1.0, 0.14, 6.9], "800 to 850": [2.9, 0.15, 0.6, 0.11, 4.3], "850 to 900": [1.9, 0.117, 0.3, 0.07, 3.4], "900 to 950": [0.6, 0.047, 0.0, 0.02, 1.1], "950 to 1000": [0.5, 0.031, 0.0, 0.02, 1.1]}}, "dielectric_response": {"method": "Perturbation theory in r²SCAN+rVV10 by our DFT code, on a shifted 2×2×2 mesh, with the ions' part from the harmonic modes at Γ. One soft mode can dominate that part in a cell, so these are medians over every cell.", "known_error": "These weren't themselves checked against measurements. In 356 oxide cells both constants were a median 2% above those of a method in VASP, whose static constant erred by about 25% against measured oxides. That one was 1.6 to 1.8 times too high for five of nine films with much La or Zr, and only 0.4 to 0.6 of the four highest measured constants, those of Nb₂O₅, SrTa₂O₆, LaLuO₃ and a bismuth borate.", "electronic_dielectric_constant": 4.05, "static_dielectric_constant": 18.0, "mean_born_charges_e": {"Al": 2.83, "Bi": 3.78, "O": -2.2}}, "run_times": ["r²SCAN+rVV10 relaxation, perturbation theory with a field and Allen–Feldman sums in our DFT code, 6 runs (100 atoms): 394 to 691 s each on 16 vCPUs (AMD EPYC)."]}